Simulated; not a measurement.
{"formula": "Ca2MgNpN4", "space_group": "I4/mmm", "property": "lattice thermal conductivity", "of": {"temperature_K": 600}, "method": {"name": "the phonons' Boltzmann equation with three-phonon, four-phonon and isotope scattering but none by spins, and wave-like tunnelling between branches, on forces from r²SCAN", "program": "The DFT code, phono3py 4.13 and FourPhonon 1.3, with our own scripts for the force constants", "known_error": "In our tests near 300 K, some in PBEsol, crystals that were too anharmonic for this method or had imaginary modes came out at 0.3 to 4 times the measured value."}, "notes": ["The crystal is taken as perfectly ordered, and any mixing of its elements on one kind of site, as in a solid solution, would usually lower the conductivity, and greatly if their masses differ widely.", "An element's sites are numbered in the order in which the structure lists them.", "Np is taken as one isotope, and the defects that radioactive decay leaves in a real crystal, which lower its conductivity, are left out.", "Wavevectors q are in the reciprocal axes of the conventional cell.", "The vibrations are calculated without spin–orbit coupling, which can shift them with such heavy atoms.", "We haven't tested the vibrations of any compound of Np, Pu, Am or Cm against measurement.", "The remaining notes are on the crystal's structure and ground state.", "A partly filled 5f shell has several states in r²SCAN, and a calculation can end in one that is up to 0.1 eV per atom above the lowest, with another gap and another ranking of the magnetic orders.", "The ground state's moments on neptunium are the spins alone, without the orbital moments that spin–orbit coupling brings. The real moments on neptunium, and their order, may be quite different, or they may vanish.", "r²SCAN puts the filled 5f levels of neptunium too high and the empty ones too low, so the real gap may be much wider than r²SCAN's.", "With spin–orbit coupling a gap in r²SCAN is usually too narrow, so it needn't be nearer the real one than the gap without.", "r²SCAN can choose the wrong magnetic order, or give one to a crystal that really has none."], "caution": "Some of these results are doubtful; see the notes after them.", "values": {"conductivity_W_per_m_K": null}, "structure": {"cell": {"a": 4.66, "c": 10.164}, "sites": [["Ca", "4d", 0, 0.5, 0.25], ["Mg", "2a", 0, 0, 0], ["Np", "2b", 0, 0, 0.5], ["N", "4c", 0, 0.5, 0], ["N", "4e", 0, 0, 0.3046]], "relaxed_in": "r²SCAN", "starting_structure": "a calculated one, made by putting other elements into a structure from the Materials Project or the Crystallography Open Database and relaxing it with the learned potential PET-OMat"}, "ground_state": {"method": "r²SCAN", "program": "dft", "energy_above_hull_meV_per_atom": 46, "magnetic_order": "antiferromagnetic"}, "notes_on_the_results": {"notes": ["The conductivity isn't settled, since at 600 K the calculated widths of its phonons are on average 8.5% of their frequencies, and we trust this perturbation theory only up to 8%. Without four-phonon scattering, whose calculated rates are unsure once they are so high, the mean width would be 5.1%. The fitted force constants give no imaginary phonon.", "The solution itself came to 4.61 W/(m K), as a mean over directions. That and the figures below may be far off, and count as no values. In our tests, crystals that were too anharmonic mostly came out at 0.4 to 0.9 times their measured conductivities, but CuI at 4 times. The force constants were fitted to the forces in 48 randomly displaced supercells, with Born charges found by perturbation theory with PBEsol+U, on the crystal as relaxed in that, with a U of 4 eV on Np.", "By direction, the solution came to 4.65 W/(m K) in the plane of a and b, and 4.53 along c.", "The forces are those of the antiferromagnetic state that was calculated, at 0 K. Its spins then have less symmetry than the crystal, so the fit averages the force constants over their domains, and misses the harmonic forces by 1.0%. Heat that the spins carry is left out, and so is their scattering of phonons. That scattering would lower the lattice's part, above all where the spins are disordered. In our test at 300 K, MnF₂, MnO and MnTe, and NiO and Fe₂O₃ with a U, came out at 0.7 to 1.4 times their measured conductivities, but Cr₂O₃ at 3.4 times.", "The heat capacity is 2.83 MJ/(m³ K). In displacements as large as classical thermal motion's, the cubic forces are 18% of the harmonic ones. The strongest bonds set that figure, which says little of a loosely held atom. Over all the modes, most of which carry little heat, the phonons' widths are on average 8.5% of their frequencies, and would be 5.1% without four-phonon scattering. Four-phonon collisions make 16% of the scattering of those that carry the heat.", "Half of the heat is carried by phonons below 70 cm⁻¹, and nine tenths below 321, in a spectrum that reaches 719. Half is carried by free paths of over 25 nm, in modes that hold 0.52% of the heat capacity. Half is carried by phonons that are faster than 3.7 km/s, and half by those that live longer than 7.4 ps. These medians follow whichever modes still carry the heat, so more scattering can raise them.", "By frequency, in steps of 50 cm⁻¹ from zero, the shares of the heat are 32, 38, 9, 3, 3, 4, 1, 3, 1 and 2%, with 4% above 500. By branch, counted from the lowest at each wavevector, the first 6 carry 19, 40, 17, 4, 2 and 1%, and the other 18 together 17%.", "These are the 8 modes with the largest shares of the heat on this mesh of 1,210 wavevectors, each with its number of equivalent wavevectors, its frequency, speed and lifetime, and their joint share: branch 2 at q = (1/11, 0, 0), ×4, 26 cm⁻¹, 4.0 km/s, 86 ps, 7.4%; branch 1 at q = (1/11, 0, 0), ×4, 26 cm⁻¹, 3.9 km/s, 66 ps, 5.6%; branch 2 at q = (1/11, 0, 1/5), ×8, 37 cm⁻¹, 3.9 km/s, 36 ps, 5.3%; branch 3 at q = (1/11, 0, 1/5), ×8, 57 cm⁻¹, 5.9 km/s, 9.0 ps, 3.0%; branch 1 at q = (0, 0, 1/5), ×2, 26 cm⁻¹, 3.9 km/s, 63 ps, 2.7%; branch 2 at q = (0, 0, 1/5), ×2, 26 cm⁻¹, 3.9 km/s, 63 ps, 2.7%; branch 2 at q = (1/11, 1/11, 0), ×4, 37 cm⁻¹, 3.9 km/s, 38 ps, 2.7%; branch 2 at q = (2/11, 0, 1/5), ×8, 57 cm⁻¹, 3.6 km/s, 26 ps, 2.6%. The modes nearest Γ also stand for the longer waves that the mesh misses, so their shares, and those of the lowest frequencies, depend on the mesh. The four-phonon rates are sampled at random, so the lifetime and share of a mode that is scattered mostly that way can be far off.", "It would be 24% higher without four-phonon scattering, the same with one isotope of each element, and 1% lower by relaxation times, which treat every collision as resisting the flow. Tunnelling between modes gives 11% of it, or 0.49 W/(m K), which is left out of the shares of the heat above. Our own correction for the longest sound waves, which phono3py's mesh samples poorly, gives 13% of the conductivity. In grains of 100 nm, whose walls scatter every phonon, it is 3.26 W/(m K), or 71% as much. That includes 0.49 W/(m K) of tunnelling, which was calculated again with the walls' scattering added to the modes' widths. Of the heat in those grains, tunnelling aside, half is carried below 91 cm⁻¹ and nine tenths below 398, and the lowest three branches carry 65%. Tunnelling isn't calculated again for the mean values without four-phonon scattering and with one isotope of each element, but is held at 0.49 W/(m K).", "By the fitted force constants, the lowest optical mode at Γ is 115 cm⁻¹, moving the atoms mostly along c, with 82% of its kinetic energy on Mg and 10% on Np; and the lowest mode of the waves that double the cell, at q = (1/2, 1/2, 0), is 88 cm⁻¹, moving the atoms mostly perpendicular to c, with 98% of its kinetic energy on N (98% on N1). A mode can be low because its atoms are heavy, so these shares needn't show which atom is held most loosely.", "At 600 K its phonons are strongly damped. Heat then also shifts their frequencies, which is left out, and can change the value by a third or more.", "A separate calculation of its harmonic spectrum, by frozen waves, found no imaginary mode at its own wavevectors."]}, "run_times": {"this_property": ["Drawing of randomly displaced supercells: 1 s on 4 vCPUs (Intel Xeon).", "r²SCAN single point, 52 runs (spin-polarised): from 55 s (48 atoms, 2×2×2 k-mesh) to 5.1 min (80 atoms, 9 k-points) on 16 vCPUs, summing to 2.1 h.", "PBEsol+U single point, 5 runs (16 atoms, spin-polarised): from 16 s (36 k-points, light settings) to 96 s (192 k-points) on 4 vCPUs (Intel Xeon), summing to 3.0 min.", "PBEsol+U search for the lowest filling of the orbitals, 2 runs (16 atoms, 3×3×3 k-mesh, spin-polarised, light settings): 14 to 17 s each on 4 vCPUs (Intel Xeon).", "PBEsol+U relaxation (16 atoms, 48 k-points, spin-polarised, 8 steps): 2.9 min on 4 vCPUs (Intel Xeon).", "PBEsol+U single point with band energies, 2 runs (16 atoms, 192 k-points, spin-polarised): 18 s (bands at 50 k-points) and 31 s (bands at 58 k-points) on 16 vCPUs (Intel Xeon).", "PBEsol+U DFPT permittivity and Born charges with their ground state (16 atoms, 72 k-points, 288-point k-mesh for the field's response in a reduced basis, spin-polarised): 3.3 min on 16 vCPUs (Intel Xeon).", "phono3py and FourPhonon, phonon Boltzmann transport with three-phonon scattering and randomly sampled four-phonon processes, after a fit of force constants to given forces (8 atoms, 1,210 three-phonon q-points): 2.2 min on 16 vCPUs (Intel Xeon).", "Together these used 36 vCPU-hours."]}}